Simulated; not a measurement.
{"material": "HfRh on SiGe(110)", "family": "metallic compounds on silicon and germanium", "design": {"semiconductor": "SiGe", "face": "(110)", "contact": "HfRh"}, "name": "HfRh on SiGe(110)", "semiconductor": "SiGe", "semiconductor_face": "(110)", "contact": "HfRh", "contact_structure": "relaxed from COD 1522742", "contact_space_group": "Pm-3m", "spin": "none, so any magnetic order is left out", "terminating_element": null, "segregated_element": null, "method": "Periodic cells of alternating semiconductor and contact, each with two interfaces and its own orientation of the contact, which takes the strain. The learned potential PET-MAD chose each cell's endings and arrangement. Our DFT code then relaxed all but the semiconductor's middle in r²SCAN (PAW, 480 eV). A barrier joins r²SCAN's Fermi level to the bulk's HSE06 band edges through the electrostatic potential in that middle, with spin–orbit coupling in the valence edge. It and the interface energy are means of the cell's two interfaces. The interface energy is against the bulk semiconductor and the strained contact, whose strain energy is the learned potential's, at the chemical potentials given, which are in the middle of any range that is left free, and against the pure element for any added atoms. That with no reservoir has each cell at the potentials that favour it least, of those that the two crystals allow. A relaxation has settled once its forces are under 0.12 eV/Å and the next step promises under 0.03 eV, or once they are under 0.35 eV/Å and two steps have gained under 0.03 eV.", "check_against_measurements": {"summary": "This method failed its comparison with measurements on such contacts. Against published barriers of 12 compound contacts on Si and Ge, half of them sputtered nitrides and most with one reading, it was 0.30 eV off (root mean square). The difference between two contacts was 0.36 eV off, which is worse than the 0.26 eV of predicting none, and had the right sign in only 7 of 18 pairs that differ by 0.2 eV or more. Three of the nitrides, including the worst miss, had an amorphous layer at the interface, which the calculation lacks, but it fails without them too. SiGe and interface energies are unchecked. So these values are this method's, and aren't known to be a real contact's.", "properties": {}}, "notes": ["every interface is clean and at 0 K; the search lets the outer 3 to 4 Å of each crystal mix, which for a reactive metal can take up most or all of the contact, as that may be only 11 Å thick", "the search is short and can miss the lowest arrangement, and the barriers have no image lowering or band bending", "the k-mesh is shifted to leave out the zone's centre, so states at a band's very edge aren't sampled; a negative barrier means that the Fermi level lies in the band, and its size is rough", "VASP supplied the band edges' small steps from the k-mesh to the true extrema, and the spin–orbit shift", "SiGe is an ordered crystal, which stands for the alloy with equal parts"], "caution": "Some of these results are doubtful; see the notes after them.", "electron_barrier_eV": 0.69, "hole_barrier_eV": 0.35, "hse06_band_gap_eV": 1.03, "interface_energy_J_per_m2": 0.19, "interface_energy_with_no_reservoir_J_per_m2": 0.64, "values_are": "means over the cells", "cells_without_a_result": 0, "barrier_standard_error_eV": 0.07, "barrier_standard_error_is": "from the 0.14 eV by which such a contact's cells usually scatter", "chemical_potentials_against_the_elements_eV": {"Si": 0.01, "Ge": 0.01, "Hf": -0.87, "Rh": -0.87}, "cells": [{"contact_face": "(100)", "contact_strains_percent": [4.4, -1.6], "area_angstrom2": 65.2, "formula": "Ge39Hf24Rh30Si39", "electron_barrier_eV": 0.83, "hole_barrier_eV": 0.2, "interface_energy_J_per_m2": 0.04, "k_mesh": [4, 4, 1], "largest_force_eV_per_angstrom": 0.098, "relaxation_settled": true, "thickest_mixed_layer_angstrom": 0.0, "contact_atoms": 54, "contact_atoms_over_3.6_angstrom_from_the_semiconductors": 30, "structure_from_the_learned_potential": {"lattice_angstrom": [[3.921, 5.545, 0.0], [-7.841, 5.545, 0.0], [-2.487, 1.751, 39.174]], "species": ["Rh", "Rh", "Rh", "Rh", "Rh", "Rh", "Hf", "Hf", "Hf", "Hf", "Hf", "Hf", "Rh", "Rh", "Rh", "Rh", "Rh", "Rh", "Si", "Si", "Ge", "Si", "Ge", "Ge", "Ge", "Si", "Ge", "Ge", "Si", "Si", "Si", "Si", "Ge", "Ge", "Si", "Ge", "Si", "Si", "Si", "Ge", "Ge", "Ge", "Si", "Si", "Si", "Ge", "Ge", "Ge", "Si", "Si", "Si", "Ge", "Ge", "Ge", "Si", "Si", "Si", "Ge", "Ge", "Ge", "Si", "Si", "Si", "Ge", "Ge", "Ge", "Si", "Si", "Si", "Ge", "Ge", "Ge", "Si", "Si", "Si", "Ge", "Ge", "Ge", "Ge", "Si", "Ge", "Ge", "Si", "Si", "Si", "Si", "Ge", "Ge", "Si", "Ge", "Ge", "Ge", "Si", "Ge", "Si", "Si", "Rh", "Rh", "Rh", "Rh", "Rh", "Rh", "Hf", "Hf", "Hf", "Hf", "Hf", "Hf", "Rh", "Rh", "Rh", "Rh", "Rh", "Rh", "Hf", "Hf", "Hf", "Hf", "Hf", "Hf", "Rh", "Rh", "Rh", "Rh", "Rh", "Rh", "Hf", "Hf", "Hf", "Hf", "Hf", "Hf"], "cartesian_positions_angstrom": [[1.811, 4.797, -16.618], [-0.008, 2.12, -16.597], [-5.35, 5.666, -16.356], [-0.746, 6.665, -16.354], [-2.703, 4.069, -16.237], [-3.148, 8.586, -16.245], [1.65, 7.17, -15.074], [-5.552, 8.069, -15.014], [-3.692, 10.875, -14.811], [-0.339, 4.399, -14.86], [-1.009, 9.041, -14.446], [-2.917, 6.21, -14.29], [-5.52, 6.064, -13.371], [-0.202, 6.621, -13.344], [0.108, 2.236, -13.305], [-2.346, 3.569, -13.276], [1.847, 4.646, -13.251], [-3.695, 8.594, -13.254], [1.949, 6.963, -12.235], [-1.743, 7.927, -12.009], [-3.706, 10.792, -12.038], [-5.694, 8.059, -12.01], [-4.192, 4.491, -11.919], [-0.372, 4.456, -11.961], [-1.939, 6.902, -9.82], [-3.96, 5.605, -9.807], [1.908, 6.788, -9.815], [-5.818, 7.133, -9.757], [-0.063, 5.411, -9.762], [-7.741, 5.699, -9.704], [-2.013, 2.728, -7.906], [-1.94, 8.304, -7.872], [-3.926, 4.169, -7.876], [-3.849, 9.736, -7.837], [-5.838, 8.407, -7.785], [-0.044, 4.09, -7.802], [-3.913, 5.535, -5.892], [-7.821, 5.573, -5.876], [-0.021, 5.531, -5.881], [-1.96, 6.936, -5.891], [-5.851, 6.947, -5.878], [1.943, 6.921, -5.904], [-1.96, 8.317, -3.921], [-5.881, 8.317, -3.921], [-1.96, 2.772, -3.921], [-3.921, 4.158, -3.921], [-3.921, 9.703, -3.921], [0.0, 4.158, -3.921], [-3.921, 5.545, -1.96], [0.0, 0.0, -1.96], [0.0, 5.545, -1.96], [-1.96, 6.931, -1.96], [-5.881, 6.931, -1.96], [1.96, 6.931, -1.96], [-1.96, 8.317, 0.0], [-5.881, 8.317, 0.0], [-1.96, 2.772, 0.0], [-3.921, 4.158, 0.0], [-3.921, 9.703, 0.0], [0.0, 4.158, 0.0], [-3.921, 5.545, 1.96], [-7.841, 5.545, 1.96], [0.0, 5.545, 1.96], [-1.96, 6.931, 1.96], [-5.881, 6.931, 1.96], [1.96, 6.931, 1.96], [-1.96, 8.317, 3.921], [1.96, 2.772, 3.921], [-1.96, 2.772, 3.921], [-3.921, 4.158, 3.921], [-3.921, 9.703, 3.921], [0.0, 4.158, 3.921], [-3.92, 5.531, 5.896], [-7.824, 5.567, 5.881], [-0.029, 5.532, 5.874], [-1.968, 6.935, 5.893], [-5.856, 6.944, 5.881], [1.936, 6.916, 5.892], [-0.05, 4.076, 7.778], [-5.844, 8.397, 7.794], [-3.856, 9.734, 7.847], [-3.95, 4.172, 7.888], [-2.028, 2.731, 7.879], [-1.951, 8.288, 7.889], [-7.74, 5.691, 9.724], [-0.056, 5.369, 9.749], [1.891, 6.774, 9.761], [-5.846, 7.162, 9.798], [-3.988, 5.619, 9.825], [-1.939, 6.864, 9.836], [-0.124, 4.28, 11.926], [-4.169, 4.502, 11.927], [-1.814, 7.884, 12.025], [-3.556, 10.684, 12.03], [1.729, 7.124, 12.113], [-5.878, 8.167, 12.079], [-2.234, 3.682, 13.269], [-3.791, 8.544, 13.221], [-0.309, 6.485, 13.338], [2.037, 4.977, 13.313], [-5.502, 6.098, 13.341], [-0.108, 1.877, 13.343], [-2.916, 6.206, 14.33], [-0.972, 9.006, 14.371], [-0.248, 4.311, 14.822], [1.627, 7.164, 14.992], [-3.592, 10.774, 14.872], [-5.591, 8.056, 15.03], [-3.134, 8.443, 16.216], [-5.217, 5.679, 16.353], [-2.623, 4.046, 16.237], [-0.727, 6.556, 16.327], [2.011, 4.838, 16.59], [0.004, 1.885, 16.615], [-3.526, 10.697, 18.092], [-0.913, 8.905, 17.724], [1.628, 7.09, 18.108], [-5.558, 8.007, 18.187], [-2.974, 6.22, 17.772], [-0.313, 4.284, 17.965], [0.046, 1.835, 19.711], [-5.189, 5.647, 19.537], [-2.581, 3.957, 19.433], [2.114, 4.789, 19.728], [-3.26, 8.445, 19.638], [-0.762, 6.559, 19.447], [-3.444, 10.717, 21.38], [-0.902, 8.874, 20.964], [1.675, 7.036, 21.197], [-5.54, 8.029, 21.446], [-2.973, 6.153, 21.075], [-0.259, 4.264, 21.045]]}, "structure_relaxed_in_r2scan": {"lattice_angstrom": [[3.921, 5.545, 0.0], [-7.841, 5.545, 0.0], [-2.203, 1.978, 39.153]], "species": ["Rh", "Rh", "Rh", "Rh", "Rh", "Rh", "Hf", "Hf", "Hf", "Hf", "Hf", "Hf", "Rh", "Rh", "Rh", "Rh", "Rh", "Rh", "Si", "Si", "Ge", "Si", "Ge", "Ge", "Ge", "Si", "Ge", "Ge", "Si", "Si", "Si", "Si", "Ge", "Ge", "Si", "Ge", "Si", "Si", "Si", "Ge", "Ge", "Ge", "Si", "Si", "Si", "Ge", "Ge", "Ge", "Si", "Si", "Si", "Ge", "Ge", "Ge", "Si", "Si", "Si", "Ge", "Ge", "Ge", "Si", "Si", "Si", "Ge", "Ge", "Ge", "Si", "Si", "Si", "Ge", "Ge", "Ge", "Si", "Si", "Si", "Ge", "Ge", "Ge", "Ge", "Si", "Ge", "Ge", "Si", "Si", "Si", "Si", "Ge", "Ge", "Si", "Ge", "Ge", "Ge", "Si", "Ge", "Si", "Si", "Rh", "Rh", "Rh", "Rh", "Rh", "Rh", "Hf", "Hf", "Hf", "Hf", "Hf", "Hf", "Rh", "Rh", "Rh", "Rh", "Rh", "Rh", "Hf", "Hf", "Hf", "Hf", "Hf", "Hf", "Rh", "Rh", "Rh", "Rh", "Rh", "Rh", "Hf", "Hf", "Hf", "Hf", "Hf", "Hf"], "cartesian_positions_angstrom": [[1.501, 4.608, -16.705], [-0.068, 2.029, -16.501], [-5.479, 5.685, -16.431], [-0.794, 6.553, -16.425], [-2.805, 4.196, -16.094], [-2.994, 8.553, -16.129], [1.564, 7.167, -15.138], [-5.468, 8.111, -15.129], [-3.74, 10.9, -14.742], [-0.391, 4.353, -14.818], [-1.009, 9.122, -14.374], [-2.892, 6.285, -14.296], [-5.504, 6.141, -13.393], [-0.202, 6.593, -13.304], [0.087, 2.197, -13.354], [-2.334, 3.539, -13.179], [1.836, 4.662, -13.291], [-3.794, 8.536, -13.135], [1.977, 6.933, -12.235], [-1.756, 7.94, -12.025], [-3.628, 10.747, -12.023], [-5.792, 8.075, -11.973], [-4.19, 4.583, -11.928], [-0.281, 4.348, -11.912], [-1.914, 6.937, -9.817], [-3.948, 5.636, -9.784], [1.939, 6.787, -9.812], [-5.836, 7.14, -9.727], [-0.039, 5.422, -9.75], [-7.72, 5.666, -9.679], [-1.995, 2.736, -7.898], [-1.924, 8.314, -7.846], [-3.909, 4.179, -7.866], [-3.843, 9.722, -7.813], [-5.836, 8.408, -7.757], [-0.033, 4.103, -7.787], [-3.906, 5.542, -5.885], [-7.819, 5.57, -5.874], [-0.013, 5.534, -5.871], [-1.949, 6.935, -5.882], [-5.851, 6.944, -5.867], [1.949, 6.925, -5.906], [-1.96, 8.317, -3.921], [-5.881, 8.317, -3.921], [-1.96, 2.772, -3.921], [-3.921, 4.158, -3.921], [-3.921, 9.703, -3.921], [0.0, 4.158, -3.921], [-3.921, 5.545, -1.96], [0.0, 0.0, -1.96], [0.0, 5.545, -1.96], [-1.96, 6.931, -1.96], [-5.881, 6.931, -1.96], [1.96, 6.931, -1.96], [-1.96, 8.317, 0.0], [-5.881, 8.317, 0.0], [-1.96, 2.772, 0.0], [-3.921, 4.158, 0.0], [-3.921, 9.703, 0.0], [0.0, 4.158, 0.0], [-3.921, 5.545, 1.96], [-7.841, 5.545, 1.96], [0.0, 5.545, 1.96], [-1.96, 6.931, 1.96], [-5.881, 6.931, 1.96], [1.96, 6.931, 1.96], [-1.96, 8.317, 3.921], [1.96, 2.772, 3.921], [-1.96, 2.772, 3.921], [-3.921, 4.158, 3.921], [-3.921, 9.703, 3.921], [0.0, 4.158, 3.921], [-3.922, 5.537, 5.887], [-7.826, 5.562, 5.881], [-0.026, 5.53, 5.867], [-1.964, 6.931, 5.884], [-5.861, 6.946, 5.876], [1.939, 6.913, 5.886], [-0.049, 4.085, 7.771], [-5.852, 8.388, 7.791], [-3.866, 9.722, 7.834], [-3.941, 4.168, 7.865], [-2.019, 2.732, 7.857], [-1.951, 8.296, 7.86], [-7.742, 5.657, 9.721], [-0.055, 5.386, 9.736], [1.902, 6.779, 9.742], [-5.861, 7.145, 9.794], [-3.986, 5.609, 9.799], [-1.946, 6.89, 9.824], [-0.075, 4.249, 11.892], [-4.206, 4.529, 11.936], [-1.867, 7.873, 12.038], [-3.581, 10.665, 12.05], [1.758, 7.112, 12.1], [-5.926, 8.138, 12.063], [-2.248, 3.671, 13.214], [-3.855, 8.491, 13.212], [-0.322, 6.477, 13.3], [2.012, 4.993, 13.324], [-5.526, 6.106, 13.362], [-0.126, 1.891, 13.43], [-2.949, 6.192, 14.342], [-1.035, 9.016, 14.305], [-0.256, 4.3, 14.767], [1.54, 7.178, 14.994], [-3.614, 10.737, 14.839], [-5.668, 8.049, 15.063], [-3.231, 8.409, 16.302], [-5.208, 5.729, 16.314], [-2.616, 4.092, 16.215], [-0.76, 6.487, 16.353], [2.001, 4.82, 16.53], [-0.148, 1.817, 16.549], [-3.528, 10.738, 18.034], [-0.912, 8.862, 17.633], [1.515, 6.97, 18.231], [-5.587, 8.054, 18.292], [-3.03, 6.174, 17.818], [-0.367, 4.202, 17.89], [0.01, 1.917, 19.6], [-5.163, 5.444, 19.353], [-2.455, 3.858, 19.577], [2.376, 4.94, 19.815], [-3.207, 8.538, 19.621], [-0.941, 6.498, 19.373], [-3.123, 10.91, 21.365], [-0.823, 8.738, 20.879], [1.788, 7.048, 21.352], [-5.379, 8.315, 21.473], [-3.074, 6.134, 21.1], [-0.137, 4.381, 20.924]]}}, {"contact_face": "(110)", "contact_strains_percent": [-1.6, -1.6], "area_angstrom2": 43.5, "formula": "Ge26Hf18Rh18Si26", "electron_barrier_eV": 0.54, "hole_barrier_eV": 0.49, "interface_energy_J_per_m2": 0.31, "k_mesh": [6, 4, 1], "largest_force_eV_per_angstrom": 0.103, "relaxation_settled": true, "thickest_mixed_layer_angstrom": 0.0, "contact_atoms": 36, "contact_atoms_over_3.6_angstrom_from_the_semiconductors": 24, "structure_from_the_learned_potential": {"lattice_angstrom": [[0.0, 5.545, 0.0], [-7.841, 0.0, 0.0], [2.575, 1.814, 39.768]], "species": ["Hf", "Hf", "Hf", "Rh", "Rh", "Rh", "Rh", "Rh", "Rh", "Hf", "Hf", "Hf", "Si", "Ge", "Si", "Ge", "Ge", "Si", "Ge", "Si", "Si", "Si", "Ge", "Ge", "Si", "Si", "Ge", "Ge", "Si", "Si", "Ge", "Ge", "Si", "Si", "Ge", "Ge", "Si", "Si", "Ge", "Ge", "Si", "Si", "Ge", "Ge", "Si", "Si", "Ge", "Ge", "Si", "Si", "Ge", "Ge", "Ge", "Ge", "Si", "Si", "Si", "Ge", "Si", "Ge", "Ge", "Si", "Ge", "Si", "Hf", "Hf", "Hf", "Rh", "Rh", "Rh", "Rh", "Rh", "Rh", "Hf", "Hf", "Hf", "Hf", "Rh", "Hf", "Rh", "Hf", "Rh", "Hf", "Rh", "Hf", "Rh", "Hf", "Rh"], "cartesian_positions_angstrom": [[-2.94, 0.714, -16.377], [-0.304, 2.604, -16.348], [-5.547, 4.379, -16.347], [-2.925, 3.482, -16.305], [-5.588, 1.583, -16.112], [-0.296, 5.403, -16.137], [-4.292, 5.299, -14.194], [-6.852, 3.509, -14.183], [-1.575, 1.686, -14.176], [-4.184, 2.465, -13.891], [-1.68, 4.516, -13.894], [-6.851, 0.725, -13.763], [-1.896, 2.594, -11.925], [-3.941, 4.28, -11.845], [-5.941, 2.712, -11.826], [-7.81, 4.228, -11.742], [-1.948, 1.382, -9.832], [-3.916, 5.547, -9.824], [-5.877, 1.391, -9.796], [-7.825, 5.557, -9.761], [-1.958, 2.773, -7.866], [-5.875, 2.773, -7.836], [-3.915, 4.157, -7.856], [-7.836, 4.154, -7.823], [-3.916, -0.003, -5.888], [-0.0, 0.004, -5.875], [-5.875, 1.384, -5.879], [-1.959, 1.391, -5.893], [-1.96, 2.772, -3.921], [-5.881, 2.772, -3.921], [-3.921, 4.158, -3.921], [0.0, 4.158, -3.921], [0.0, 0.0, -1.96], [-3.921, 0.0, -1.96], [-1.96, 1.386, -1.96], [-5.881, 1.386, -1.96], [-5.881, 2.772, 0.0], [-1.96, 2.772, 0.0], [0.0, 4.158, 0.0], [-3.921, 4.158, 0.0], [-3.921, 0.0, 1.96], [0.0, 0.0, 1.96], [-5.881, 1.386, 1.96], [-1.96, 1.386, 1.96], [-1.96, 2.772, 3.921], [-5.881, 2.772, 3.921], [-3.921, 4.158, 3.921], [0.0, 4.158, 3.921], [-0.002, -0.004, 5.889], [-3.926, 0.002, 5.876], [-1.96, 1.383, 5.881], [-5.886, 1.389, 5.894], [-3.926, 4.152, 7.825], [-7.846, 4.156, 7.859], [-1.964, 2.772, 7.838], [-5.889, 2.772, 7.867], [-3.918, 5.552, 9.766], [-1.971, 1.387, 9.798], [-7.852, 5.543, 9.829], [-5.883, 1.375, 9.83], [-3.907, 4.217, 11.744], [-2.032, 2.705, 11.828], [-0.042, 4.272, 11.849], [-5.836, 2.585, 11.922], [-2.954, 0.711, 13.759], [-5.627, 4.507, 13.889], [-0.282, 2.45, 13.898], [-5.518, 1.679, 14.169], [-2.951, 3.483, 14.176], [-0.399, 5.286, 14.207], [-1.694, 1.577, 16.139], [-4.234, 5.389, 16.102], [-6.875, 3.455, 16.301], [-1.656, 4.364, 16.347], [-4.256, 2.589, 16.35], [-6.875, 0.692, 16.38], [-5.551, 4.403, 18.672], [-5.58, 1.662, 18.795], [-2.955, 0.675, 18.628], [-2.95, 3.419, 18.839], [-0.352, 2.519, 18.674], [-0.327, 5.278, 18.799], [-4.256, 2.539, 21.137], [-4.26, 5.334, 20.922], [-1.664, 4.361, 21.097], [-1.636, 1.558, 20.97], [-6.86, 0.697, 21.098], [-6.882, 3.472, 20.995]]}, "structure_relaxed_in_r2scan": {"lattice_angstrom": [[0.0, 5.545, 0.0], [-7.841, 0.0, 0.0], [2.582, 1.851, 39.784]], "species": ["Hf", "Hf", "Hf", "Rh", "Rh", "Rh", "Rh", "Rh", "Rh", "Hf", "Hf", "Hf", "Si", "Ge", "Si", "Ge", "Ge", "Si", "Ge", "Si", "Si", "Si", "Ge", "Ge", "Si", "Si", "Ge", "Ge", "Si", "Si", "Ge", "Ge", "Si", "Si", "Ge", "Ge", "Si", "Si", "Ge", "Ge", "Si", "Si", "Ge", "Ge", "Si", "Si", "Ge", "Ge", "Si", "Si", "Ge", "Ge", "Ge", "Ge", "Si", "Si", "Si", "Ge", "Si", "Ge", "Ge", "Si", "Ge", "Si", "Hf", "Hf", "Hf", "Rh", "Rh", "Rh", "Rh", "Rh", "Rh", "Hf", "Hf", "Hf", "Hf", "Rh", "Hf", "Rh", "Hf", "Rh", "Hf", "Rh", "Hf", "Rh", "Hf", "Rh"], "cartesian_positions_angstrom": [[-2.934, 0.699, -16.402], [-0.288, 2.584, -16.375], [-5.562, 4.392, -16.373], [-2.926, 3.464, -16.319], [-5.534, 1.596, -16.21], [-0.341, 5.402, -16.216], [-4.326, 5.309, -14.218], [-6.857, 3.514, -14.25], [-1.549, 1.688, -14.19], [-4.177, 2.429, -13.929], [-1.697, 4.556, -13.916], [-6.856, 0.728, -13.797], [-1.853, 2.6, -11.959], [-3.963, 4.255, -11.878], [-5.938, 2.704, -11.83], [-7.81, 4.239, -11.762], [-1.96, 1.4, -9.858], [-3.92, 5.538, -9.843], [-5.879, 1.394, -9.806], [-7.836, 5.556, -9.77], [-1.965, 2.773, -7.872], [-5.877, 2.77, -7.841], [-3.92, 4.164, -7.864], [-7.843, 4.158, -7.832], [-3.918, -0.002, -5.891], [-0.002, 0.0, -5.876], [-5.879, 1.387, -5.879], [-1.963, 1.392, -5.896], [-1.96, 2.772, -3.921], [-5.881, 2.772, -3.921], [-3.921, 4.158, -3.921], [0.0, 4.158, -3.921], [0.0, 0.0, -1.96], [-3.921, 0.0, -1.96], [-1.96, 1.386, -1.96], [-5.881, 1.386, -1.96], [-5.881, 2.772, 0.0], [-1.96, 2.772, 0.0], [0.0, 4.158, 0.0], [-3.921, 4.158, 0.0], [-3.921, 0.0, 1.96], [0.0, 0.0, 1.96], [-5.881, 1.386, 1.96], [-1.96, 1.386, 1.96], [-1.96, 2.772, 3.921], [-5.881, 2.772, 3.921], [-3.921, 4.158, 3.921], [0.0, 4.158, 3.921], [0.002, -0.003, 5.891], [-3.924, -0.002, 5.877], [-1.96, 1.385, 5.876], [-5.884, 1.39, 5.894], [-3.924, 4.156, 7.834], [-7.842, 4.16, 7.863], [-1.958, 2.768, 7.835], [-5.887, 2.77, 7.87], [-3.918, 5.555, 9.773], [-1.96, 1.395, 9.798], [-7.847, 5.536, 9.84], [-5.885, 1.397, 9.856], [-3.894, 4.233, 11.766], [-2.026, 2.692, 11.823], [-0.061, 4.256, 11.878], [-5.79, 2.603, 11.952], [-2.954, 0.718, 13.797], [-5.642, 4.556, 13.904], [-0.28, 2.427, 13.932], [-5.494, 1.692, 14.177], [-2.945, 3.479, 14.255], [-0.432, 5.315, 14.224], [-1.638, 1.586, 16.252], [-4.296, 5.402, 16.189], [-6.867, 3.476, 16.312], [-1.67, 4.383, 16.372], [-4.24, 2.581, 16.369], [-6.874, 0.704, 16.396], [-5.541, 4.383, 18.674], [-5.568, 1.643, 18.791], [-2.948, 0.666, 18.669], [-2.922, 3.387, 18.843], [-0.339, 2.529, 18.691], [-0.329, 5.289, 18.791], [-4.248, 2.525, 21.109], [-4.263, 5.317, 20.905], [-1.663, 4.37, 21.105], [-1.612, 1.554, 20.977], [-6.849, 0.685, 21.095], [-6.857, 3.455, 21.006]]}}, {"contact_face": "(110)", "contact_strains_percent": [4.4, 4.4], "area_angstrom2": 65.2, "formula": "Ge37Hf25Rh31Si38", "electron_barrier_eV": 0.65, "hole_barrier_eV": 0.39, "interface_energy_J_per_m2": 0.23, "rough_electron_barriers_at_the_semiconductors_upper_and_lower_faces_from_the_field_in_its_middle_eV": [0.55, 0.74], "k_mesh": [4, 4, 1], "largest_force_eV_per_angstrom": 0.057, "relaxation_settled": true, "thickest_mixed_layer_angstrom": 1.3, "contact_atoms": 56, "contact_atoms_over_3.6_angstrom_from_the_semiconductors": 30, "structure_from_the_learned_potential": {"lattice_angstrom": [[3.921, 5.545, 0.0], [-7.841, 5.545, 0.0], [-0.091, 3.05, 38.763]], "species": ["Rh", "Rh", "Hf", "Rh", "Rh", "Hf", "Hf", "Hf", "Si", "Si", "Ge", "Rh", "Rh", "Rh", "Rh", "Hf", "Rh", "Rh", "Si", "Ge", "Ge", "Si", "Si", "Ge", "Ge", "Ge", "Si", "Si", "Si", "Ge", "Si", "Si", "Si", "Ge", "Ge", "Ge", "Si", "Si", "Si", "Ge", "Ge", "Ge", "Si", "Si", "Si", "Ge", "Ge", "Ge", "Si", "Si", "Si", "Ge", "Ge", "Ge", "Si", "Si", "Si", "Ge", "Ge", "Ge", "Si", "Si", "Si", "Ge", "Ge", "Ge", "Si", "Si", "Si", "Ge", "Ge", "Ge", "Ge", "Si", "Ge", "Ge", "Si", "Si", "Ge", "Si", "Ge", "Si", "Si", "Ge", "Rh", "Ge", "Si", "Si", "Ge", "Ge", "Si", "Hf", "Hf", "Rh", "Hf", "Rh", "Hf", "Rh", "Rh", "Rh", "Rh", "Rh", "Rh", "Hf", "Hf", "Hf", "Hf", "Rh", "Rh", "Rh", "Rh", "Hf", "Hf", "Hf", "Hf", "Rh", "Rh", "Rh", "Rh", "Hf", "Hf", "Hf", "Hf", "Rh", "Rh", "Rh", "Rh", "Hf", "Hf", "Hf", "Hf"], "cartesian_positions_angstrom": [[-0.78, 7.328, -14.38], [-2.843, 4.395, -14.336], [-5.738, 4.393, -14.147], [2.988, 4.42, -14.022], [1.163, 2.148, -14.054], [-1.923, 1.822, -13.896], [-3.886, 7.253, -13.949], [0.017, 4.69, -13.707], [0.332, 0.497, -12.628], [-1.78, 7.764, -12.286], [-3.626, 3.872, -12.038], [-5.157, 5.888, -12.006], [-0.705, 2.807, -11.78], [0.324, 7.078, -11.703], [-3.316, 9.35, -11.676], [1.975, 2.974, -11.612], [-2.016, 5.555, -11.521], [2.36, 5.501, -11.369], [0.044, 4.853, -10.572], [-2.615, 7.612, -9.949], [-1.942, 1.832, -9.908], [-3.851, 5.545, -9.881], [-3.839, 10.681, -9.766], [-5.971, 6.676, -9.589], [0.034, 4.225, -8.065], [-3.874, 4.184, -7.884], [1.914, 2.731, -7.814], [-1.926, 8.366, -7.798], [-1.907, 2.834, -7.784], [-3.967, 9.624, -7.668], [-3.917, 5.552, -5.9], [-7.864, 5.561, -5.831], [0.017, 5.501, -5.972], [-1.926, 6.906, -5.893], [-5.899, 6.915, -5.854], [1.947, 6.931, -5.876], [-1.96, 8.317, -3.921], [-5.881, 8.317, -3.921], [-1.96, 2.772, -3.921], [-3.921, 4.158, -3.921], [-3.921, 9.703, -3.921], [0.0, 4.158, -3.921], [-3.921, 5.545, -1.96], [0.0, 0.0, -1.96], [0.0, 5.545, -1.96], [-1.96, 6.931, -1.96], [-5.881, 6.931, -1.96], [1.96, 6.931, -1.96], [-1.96, 8.317, 0.0], [-5.881, 8.317, 0.0], [-1.96, 2.772, 0.0], [-3.921, 4.158, 0.0], [-3.921, 9.703, 0.0], [0.0, 4.158, 0.0], [-3.921, 5.545, 1.96], [-7.841, 5.545, 1.96], [0.0, 5.545, 1.96], [-1.96, 6.931, 1.96], [-5.881, 6.931, 1.96], [1.96, 6.931, 1.96], [-1.96, 8.317, 3.921], [1.96, 2.772, 3.921], [-1.96, 2.772, 3.921], [-3.921, 4.158, 3.921], [-3.921, 9.703, 3.921], [0.0, 4.158, 3.921], [-3.932, 5.54, 5.89], [-7.862, 5.55, 5.882], [0.021, 5.544, 5.889], [-1.959, 6.911, 5.864], [-5.893, 6.93, 5.911], [1.964, 6.955, 5.884], [-3.964, 9.642, 7.799], [-1.982, 8.33, 7.787], [-3.927, 4.148, 7.851], [0.041, 4.177, 7.87], [-1.923, 2.82, 7.833], [-5.91, 8.253, 7.936], [-2.024, 6.912, 9.683], [0.025, 5.706, 9.727], [-1.898, 1.449, 9.762], [-3.922, 10.926, 9.802], [-3.95, 5.481, 9.852], [-5.9, 6.864, 9.93], [-0.101, 1.46, 11.578], [-3.987, 4.064, 11.812], [-1.827, 7.918, 11.825], [-1.759, 3.06, 11.826], [-0.218, 5.005, 11.936], [-3.747, 9.782, 11.99], [-5.788, 7.241, 12.576], [1.919, 6.135, 13.561], [-3.579, 6.232, 13.677], [-0.965, 6.572, 13.809], [0.157, 3.236, 13.874], [-7.252, 5.847, 13.995], [-1.859, 9.22, 14.148], [-4.935, 8.978, 14.035], [-2.78, 3.322, 14.002], [-0.928, 1.894, 15.975], [-4.327, 4.842, 16.019], [1.002, 5.09, 15.902], [-2.91, 7.481, 16.0], [-5.807, 7.115, 15.931], [-1.693, 4.86, 15.919], [0.161, 7.655, 16.078], [-4.208, 10.186, 16.257], [-7.006, 6.302, 18.249], [-2.423, 3.467, 18.198], [-4.712, 8.428, 18.243], [-0.885, 6.22, 18.186], [-1.948, 8.973, 18.036], [2.018, 6.38, 18.302], [-3.8, 5.98, 18.361], [0.361, 3.488, 18.046], [-5.304, 4.824, 20.302], [-0.793, 2.233, 20.439], [-2.616, 7.524, 20.301], [0.958, 4.858, 20.394], [0.103, 7.879, 20.311], [-4.026, 10.249, 20.26], [-1.674, 4.867, 20.423], [-5.911, 7.554, 20.476], [-2.82, 3.402, 22.65], [-6.993, 6.088, 22.572], [-0.827, 6.333, 22.625], [-5.002, 9.119, 22.591], [1.971, 6.325, 22.491], [-1.993, 8.946, 22.513], [0.032, 3.5, 22.758], [-3.835, 6.111, 22.313]]}, "structure_relaxed_in_r2scan": {"lattice_angstrom": [[3.921, 5.545, 0.0], [-7.841, 5.545, 0.0], [-0.063, 3.047, 38.739]], "species": ["Rh", "Rh", "Hf", "Rh", "Rh", "Hf", "Hf", "Hf", "Si", "Si", "Ge", "Rh", "Rh", "Rh", "Rh", "Hf", "Rh", "Rh", "Si", "Ge", "Ge", "Si", "Si", "Ge", "Ge", "Ge", "Si", "Si", "Si", "Ge", "Si", "Si", "Si", "Ge", "Ge", "Ge", "Si", "Si", "Si", "Ge", "Ge", "Ge", "Si", "Si", "Si", "Ge", "Ge", "Ge", "Si", "Si", "Si", "Ge", "Ge", "Ge", "Si", "Si", "Si", "Ge", "Ge", "Ge", "Si", "Si", "Si", "Ge", "Ge", "Ge", "Si", "Si", "Si", "Ge", "Ge", "Ge", "Ge", "Si", "Ge", "Ge", "Si", "Si", "Ge", "Si", "Ge", "Si", "Si", "Ge", "Rh", "Ge", "Si", "Si", "Ge", "Ge", "Si", "Hf", "Hf", "Rh", "Hf", "Rh", "Hf", "Rh", "Rh", "Rh", "Rh", "Rh", "Rh", "Hf", "Hf", "Hf", "Hf", "Rh", "Rh", "Rh", "Rh", "Hf", "Hf", "Hf", "Hf", "Rh", "Rh", "Rh", "Rh", "Hf", "Hf", "Hf", "Hf", "Rh", "Rh", "Rh", "Rh", "Hf", "Hf", "Hf", "Hf"], "cartesian_positions_angstrom": [[-0.77, 7.322, -14.369], [-2.894, 4.336, -14.373], [-5.751, 4.332, -14.157], [3.026, 4.39, -14.0], [1.131, 2.192, -14.063], [-1.948, 1.868, -13.809], [-3.962, 7.201, -13.924], [-0.01, 4.71, -13.642], [0.338, 0.502, -12.656], [-1.832, 7.72, -12.282], [-3.709, 3.866, -12.031], [-5.174, 5.892, -11.966], [-0.603, 2.768, -11.729], [0.24, 7.05, -11.634], [-3.312, 9.349, -11.663], [2.004, 2.98, -11.625], [-2.042, 5.493, -11.544], [2.372, 5.52, -11.386], [0.066, 4.845, -10.542], [-2.542, 7.593, -9.924], [-1.964, 1.856, -9.924], [-3.838, 5.594, -9.853], [-3.873, 10.654, -9.743], [-6.008, 6.666, -9.576], [0.027, 4.257, -8.048], [-3.866, 4.209, -7.866], [1.903, 2.742, -7.791], [-1.896, 8.37, -7.773], [-1.904, 2.837, -7.776], [-3.961, 9.602, -7.66], [-3.91, 5.569, -5.889], [-7.862, 5.55, -5.83], [0.018, 5.514, -5.947], [-1.92, 6.915, -5.876], [-5.902, 6.909, -5.853], [1.953, 6.929, -5.87], [-1.96, 8.317, -3.921], [-5.881, 8.317, -3.921], [-1.96, 2.772, -3.921], [-3.921, 4.158, -3.921], [-3.921, 9.703, -3.921], [0.0, 4.158, -3.921], [-3.921, 5.545, -1.96], [0.0, 0.0, -1.96], [0.0, 5.545, -1.96], [-1.96, 6.931, -1.96], [-5.881, 6.931, -1.96], [1.96, 6.931, -1.96], [-1.96, 8.317, 0.0], [-5.881, 8.317, 0.0], [-1.96, 2.772, 0.0], [-3.921, 4.158, 0.0], [-3.921, 9.703, 0.0], [0.0, 4.158, 0.0], [-3.921, 5.545, 1.96], [-7.841, 5.545, 1.96], [0.0, 5.545, 1.96], [-1.96, 6.931, 1.96], [-5.881, 6.931, 1.96], [1.96, 6.931, 1.96], [-1.96, 8.317, 3.921], [1.96, 2.772, 3.921], [-1.96, 2.772, 3.921], [-3.921, 4.158, 3.921], [-3.921, 9.703, 3.921], [0.0, 4.158, 3.921], [-3.926, 5.532, 5.888], [-7.858, 5.542, 5.886], [0.02, 5.539, 5.883], [-1.955, 6.906, 5.858], [-5.889, 6.924, 5.908], [1.966, 6.944, 5.871], [-3.955, 9.641, 7.807], [-1.974, 8.329, 7.77], [-3.912, 4.136, 7.845], [0.041, 4.163, 7.85], [-1.914, 2.797, 7.812], [-5.903, 8.245, 7.93], [-2.023, 6.935, 9.682], [0.0, 5.683, 9.705], [-1.897, 1.396, 9.73], [-3.93, 10.857, 9.858], [-3.948, 5.491, 9.826], [-5.901, 6.873, 9.96], [-0.154, 1.495, 11.55], [-3.979, 4.121, 11.812], [-1.774, 7.949, 11.814], [-1.748, 3.1, 11.779], [-0.202, 5.027, 11.935], [-3.739, 9.656, 12.037], [-5.836, 7.202, 12.586], [1.933, 6.163, 13.498], [-3.586, 6.295, 13.677], [-1.002, 6.6, 13.754], [0.191, 3.26, 13.884], [-7.318, 5.819, 13.974], [-1.874, 9.279, 14.22], [-5.014, 8.998, 14.036], [-2.708, 3.384, 13.957], [-0.942, 1.934, 15.968], [-4.231, 4.86, 16.01], [1.018, 5.146, 15.914], [-2.946, 7.498, 15.99], [-5.809, 7.062, 15.926], [-1.656, 4.933, 15.905], [0.222, 7.72, 16.03], [-4.242, 10.189, 16.315], [-7.09, 6.322, 18.234], [-2.319, 3.562, 18.169], [-4.706, 8.317, 18.222], [-0.817, 6.335, 18.158], [-1.949, 8.941, 17.958], [1.984, 6.453, 18.361], [-3.826, 5.904, 18.436], [0.436, 3.512, 17.987], [-5.465, 4.82, 20.293], [-0.824, 2.286, 20.445], [-2.594, 7.512, 20.27], [1.034, 4.766, 20.398], [0.09, 8.191, 20.278], [-4.091, 10.143, 20.18], [-1.544, 4.975, 20.383], [-5.994, 7.517, 20.476], [-2.678, 3.532, 22.626], [-7.071, 6.052, 22.528], [-0.826, 6.383, 22.587], [-5.026, 9.122, 22.573], [1.941, 6.359, 22.447], [-2.052, 8.944, 22.514], [0.042, 3.504, 22.817], [-3.841, 6.041, 22.2]]}}, {"contact_face": "(111)", "contact_strains_percent": [-1.6, -3.6], "area_angstrom2": 87.0, "formula": "Ge50Hf30Rh36Si51", "electron_barrier_eV": 0.73, "hole_barrier_eV": 0.31, "interface_energy_J_per_m2": 0.2, "rough_electron_barriers_at_the_semiconductors_upper_and_lower_faces_from_the_field_in_its_middle_eV": [0.8, 0.65], "depth_of_the_deepest_atom_whose_bonding_differs_from_the_bulks_angstrom": 4.0, "k_mesh": [4, 2, 1], "largest_force_eV_per_angstrom": 0.095, "relaxation_settled": true, "thickest_mixed_layer_angstrom": 2.3, "contact_atoms": 66, "contact_atoms_over_3.6_angstrom_from_the_semiconductors": 35, "structure_from_the_learned_potential": {"lattice_angstrom": [[-7.841, 0.0, 0.0], [-3.921, -11.089, 0.0], [5.429, 5.364, 37.226]], "species": ["Hf", "Hf", "Hf", "Hf", "Hf", "Rh", "Rh", "Rh", "Rh", "Rh", "Hf", "Hf", "Hf", "Hf", "Hf", "Rh", "Rh", "Rh", "Si", "Si", "Si", "Rh", "Rh", "Ge", "Ge", "Si", "Ge", "Rh", "Ge", "Si", "Si", "Ge", "Ge", "Ge", "Si", "Si", "Si", "Ge", "Ge", "Ge", "Si", "Si", "Si", "Si", "Si", "Ge", "Ge", "Ge", "Ge", "Si", "Si", "Si", "Si", "Ge", "Ge", "Ge", "Ge", "Si", "Si", "Si", "Si", "Ge", "Ge", "Ge", "Ge", "Si", "Si", "Si", "Si", "Ge", "Ge", "Ge", "Ge", "Si", "Si", "Si", "Si", "Ge", "Ge", "Ge", "Ge", "Si", "Si", "Si", "Si", "Ge", "Ge", "Ge", "Ge", "Si", "Si", "Si", "Si", "Ge", "Ge", "Ge", "Ge", "Ge", "Ge", "Si", "Si", "Si", "Ge", "Ge", "Si", "Si", "Ge", "Ge", "Si", "Ge", "Si", "Si", "Ge", "Ge", "Ge", "Si", "Si", "Rh", "Ge", "Ge", "Si", "Si", "Si", "Rh", "Rh", "Rh", "Rh", "Hf", "Hf", "Hf", "Hf", "Hf", "Rh", "Rh", "Rh", "Rh", "Rh", "Hf", "Hf", "Hf", "Hf", "Hf", "Rh", "Rh", "Rh", "Rh", "Rh", "Hf", "Hf", "Hf", "Hf", "Hf", "Rh", "Rh", "Rh", "Rh", "Rh", "Hf", "Hf", "Hf", "Hf", "Hf", "Rh", "Rh", "Rh", "Rh", "Rh"], "cartesian_positions_angstrom": [[-3.636, -7.822, -15.045], [-7.484, -1.29, -15.125], [-7.45, -9.927, -15.202], [-3.356, -3.451, -15.033], [-7.12, -5.889, -14.856], [-4.751, -1.151, -14.54], [-4.9, -10.107, -14.463], [-8.312, -3.564, -14.043], [-4.712, -5.488, -13.805], [-8.887, -8.064, -14.037], [-2.241, -1.395, -13.115], [-10.124, -10.418, -13.096], [-5.813, -3.102, -12.985], [-1.916, -5.779, -12.749], [-6.468, -7.777, -12.25], [-3.729, -8.054, -12.53], [-7.444, -10.227, -12.627], [-7.076, -5.122, -11.884], [-4.94, -10.162, -12.058], [-4.461, -5.98, -11.473], [-8.808, -3.382, -11.65], [-7.73, -1.264, -11.879], [-3.417, -3.786, -11.512], [-4.551, -1.293, -11.46], [-9.268, -8.29, -11.424], [-8.311, -6.243, -10.19], [-5.573, -4.085, -10.057], [-5.947, -6.635, -9.735], [-5.974, -9.584, -9.808], [-7.871, -0.04, -9.871], [-7.892, -11.066, -9.582], [-2.426, -4.798, -9.489], [-9.86, -9.749, -9.525], [-3.853, -6.608, -8.041], [-5.854, -2.83, -7.95], [-1.957, -2.956, -7.889], [-5.789, -8.222, -7.825], [-7.832, -6.972, -7.804], [-7.867, -1.49, -7.926], [-3.867, -1.49, -7.767], [-9.884, -8.218, -7.756], [-7.842, -5.533, -5.894], [-3.94, -5.526, -5.89], [-3.906, 0.002, -5.887], [0.011, -0.071, -5.932], [-9.822, -9.714, -5.87], [-5.827, -9.708, -5.888], [-5.891, -4.14, -5.915], [-1.962, -4.171, -5.841], [-5.881, -2.772, -3.921], [-1.96, -2.772, -3.921], [-5.881, -8.317, -3.921], [-9.802, -8.317, -3.921], [-7.841, -6.931, -3.921], [-3.921, -6.931, -3.921], [-3.921, -1.386, -3.921], [-7.841, -1.386, -3.921], [-3.921, 0.0, -1.96], [0.0, 0.0, -1.96], [-3.921, -5.545, -1.96], [-7.841, -5.545, -1.96], [-5.881, -4.158, -1.96], [-1.96, -4.158, -1.96], [-5.881, -9.703, -1.96], [-9.802, -9.703, -1.96], [-5.881, -8.317, 0.0], [-9.802, -8.317, 0.0], [-1.96, -2.772, 0.0], [-5.881, -2.772, 0.0], [-3.921, -1.386, 0.0], [-7.841, -1.386, 0.0], [-3.921, -6.931, 0.0], [-7.841, -6.931, 0.0], [-3.921, -5.545, 1.96], [-7.841, -5.545, 1.96], [0.0, 0.0, 1.96], [-3.921, 0.0, 1.96], [-5.881, -9.703, 1.96], [-9.802, -9.703, 1.96], [-1.96, -4.158, 1.96], [-5.881, -4.158, 1.96], [-1.96, -2.772, 3.921], [-5.881, -2.772, 3.921], [-9.802, -8.317, 3.921], [-5.881, -8.317, 3.921], [-3.921, -6.931, 3.921], [-7.841, -6.931, 3.921], [-7.841, -1.386, 3.921], [-3.921, -1.386, 3.921], [-0.024, 0.032, 5.843], [-3.932, -0.034, 5.934], [-7.816, -5.562, 5.942], [-3.931, -5.534, 5.841], [-1.954, -4.16, 5.887], [-5.872, -4.136, 5.899], [-9.79, -9.712, 5.861], [-5.922, -9.7, 5.919], [-3.972, -7.019, 7.696], [-7.848, -1.375, 7.754], [-9.777, -8.279, 7.777], [-1.999, -2.737, 7.83], [-5.898, -2.75, 7.875], [-7.797, -6.93, 7.967], [-3.938, -1.327, 7.996], [-5.875, -8.42, 7.982], [-4.136, -5.574, 9.536], [-2.101, -4.302, 9.633], [-9.732, -9.634, 9.714], [-7.708, -0.069, 9.736], [-6.0, -4.041, 9.905], [-7.914, -5.525, 9.977], [-7.762, -10.962, 10.028], [-5.668, -9.71, 10.122], [-7.355, -1.923, 11.214], [-4.217, -6.987, 11.437], [-2.953, -3.392, 11.632], [-9.883, -8.21, 11.665], [-5.235, -2.82, 12.014], [-8.197, -6.427, 12.282], [-4.348, -0.37, 12.39], [-4.758, -9.367, 12.674], [-1.22, -2.37, 12.804], [-4.428, -4.893, 12.933], [-5.88, -6.935, 13.374], [-9.993, -9.659, 13.513], [-1.889, -4.662, 13.591], [-1.984, -0.221, 13.64], [-6.992, -4.345, 13.983], [-6.913, -0.932, 13.76], [-3.012, -7.055, 14.02], [-7.402, -9.065, 13.969], [-3.611, -2.445, 14.21], [-4.6, -9.063, 15.1], [-8.362, -6.761, 15.2], [-8.602, -2.494, 15.248], [-4.418, -4.734, 15.386], [-4.539, -0.259, 15.411], [-5.808, -6.88, 16.046], [-1.877, -4.722, 16.262], [-9.942, -9.25, 16.181], [-1.776, -0.206, 16.178], [-5.914, -2.349, 16.349], [-7.092, -0.193, 17.615], [-7.171, -9.074, 16.663], [-3.179, -6.984, 17.04], [-7.091, -4.624, 16.95], [-3.281, -2.438, 17.228], [-4.608, -4.771, 18.181], [-8.522, -2.461, 18.165], [-4.361, -0.065, 18.145], [-4.732, -9.072, 18.208], [-8.34, -7.105, 18.092], [-5.82, -2.532, 19.053], [-1.791, -0.26, 19.325], [-9.84, -9.045, 19.185], [-5.959, -7.075, 19.503], [-2.067, -4.698, 19.092], [-3.28, -6.928, 20.076], [-7.227, -4.762, 20.013], [-3.392, -2.326, 20.228], [-6.964, -0.228, 20.242], [-7.176, -9.391, 20.399], [-4.706, -4.665, 21.137], [-8.448, -2.525, 20.792], [-4.443, -0.33, 21.803], [-4.473, -9.262, 21.261], [-8.576, -6.909, 21.02]]}, "structure_relaxed_in_r2scan": {"lattice_angstrom": [[-7.841, 0.0, 0.0], [-3.921, -11.089, 0.0], [5.434, 5.345, 37.206]], "species": ["Hf", "Hf", "Hf", "Hf", "Hf", "Rh", "Rh", "Rh", "Rh", "Rh", "Hf", "Hf", "Hf", "Hf", "Hf", "Rh", "Rh", "Rh", "Si", "Si", "Si", "Rh", "Rh", "Ge", "Ge", "Si", "Ge", "Rh", "Ge", "Si", "Si", "Ge", "Ge", "Ge", "Si", "Si", "Si", "Ge", "Ge", "Ge", "Si", "Si", "Si", "Si", "Si", "Ge", "Ge", "Ge", "Ge", "Si", "Si", "Si", "Si", "Ge", "Ge", "Ge", "Ge", "Si", "Si", "Si", "Si", "Ge", "Ge", "Ge", "Ge", "Si", "Si", "Si", "Si", "Ge", "Ge", "Ge", "Ge", "Si", "Si", "Si", "Si", "Ge", "Ge", "Ge", "Ge", "Si", "Si", "Si", "Si", "Ge", "Ge", "Ge", "Ge", "Si", "Si", "Si", "Si", "Ge", "Ge", "Ge", "Ge", "Ge", "Ge", "Si", "Si", "Si", "Ge", "Ge", "Si", "Si", "Ge", "Ge", "Si", "Ge", "Si", "Si", "Ge", "Ge", "Ge", "Si", "Si", "Rh", "Ge", "Ge", "Si", "Si", "Si", "Rh", "Rh", "Rh", "Rh", "Hf", "Hf", "Hf", "Hf", "Hf", "Rh", "Rh", "Rh", "Rh", "Rh", "Hf", "Hf", "Hf", "Hf", "Hf", "Rh", "Rh", "Rh", "Rh", "Rh", "Hf", "Hf", "Hf", "Hf", "Hf", "Rh", "Rh", "Rh", "Rh", "Rh", "Hf", "Hf", "Hf", "Hf", "Hf", "Rh", "Rh", "Rh", "Rh", "Rh"], "cartesian_positions_angstrom": [[-3.647, -7.835, -15.024], [-7.496, -1.312, -15.116], [-7.455, -9.895, -15.201], [-3.358, -3.445, -15.095], [-7.11, -5.911, -14.844], [-4.764, -1.156, -14.543], [-4.909, -10.151, -14.454], [-8.295, -3.555, -14.023], [-4.689, -5.484, -13.852], [-8.92, -8.09, -13.971], [-2.274, -1.422, -13.117], [-10.156, -10.398, -13.101], [-5.8, -3.103, -13.006], [-1.896, -5.772, -12.686], [-6.553, -7.757, -12.202], [-3.789, -8.028, -12.505], [-7.489, -10.257, -12.611], [-7.058, -5.119, -11.825], [-5.005, -10.128, -12.051], [-4.497, -5.911, -11.523], [-8.753, -3.367, -11.658], [-7.751, -1.186, -11.919], [-3.379, -3.74, -11.488], [-4.618, -1.28, -11.46], [-9.295, -8.284, -11.409], [-8.28, -6.234, -10.143], [-5.565, -4.044, -10.072], [-5.872, -6.594, -9.722], [-5.985, -9.624, -9.803], [-7.916, -0.053, -9.863], [-7.912, -11.087, -9.575], [-2.395, -4.795, -9.494], [-9.896, -9.776, -9.534], [-3.81, -6.579, -8.062], [-5.85, -2.837, -7.936], [-1.966, -2.97, -7.863], [-5.818, -8.214, -7.847], [-7.866, -6.986, -7.796], [-7.876, -1.51, -7.934], [-3.87, -1.5, -7.759], [-9.912, -8.243, -7.756], [-7.851, -5.536, -5.883], [-3.943, -5.541, -5.89], [-3.893, 0.007, -5.89], [0.01, -0.08, -5.935], [-9.822, -9.724, -5.871], [-5.81, -9.696, -5.902], [-5.892, -4.155, -5.907], [-1.972, -4.182, -5.824], [-5.881, -2.772, -3.921], [-1.96, -2.772, -3.921], [-5.881, -8.317, -3.921], [-9.802, -8.317, -3.921], [-7.841, -6.931, -3.921], [-3.921, -6.931, -3.921], [-3.921, -1.386, -3.921], [-7.841, -1.386, -3.921], [-3.921, 0.0, -1.96], [0.0, 0.0, -1.96], [-3.921, -5.545, -1.96], [-7.841, -5.545, -1.96], [-5.881, -4.158, -1.96], [-1.96, -4.158, -1.96], [-5.881, -9.703, -1.96], [-9.802, -9.703, -1.96], [-5.881, -8.317, 0.0], [-9.802, -8.317, 0.0], [-1.96, -2.772, 0.0], [-5.881, -2.772, 0.0], [-3.921, -1.386, 0.0], [-7.841, -1.386, 0.0], [-3.921, -6.931, 0.0], [-7.841, -6.931, 0.0], [-3.921, -5.545, 1.96], [-7.841, -5.545, 1.96], [0.0, 0.0, 1.96], [-3.921, 0.0, 1.96], [-5.881, -9.703, 1.96], [-9.802, -9.703, 1.96], [-1.96, -4.158, 1.96], [-5.881, -4.158, 1.96], [-1.96, -2.772, 3.921], [-5.881, -2.772, 3.921], [-9.802, -8.317, 3.921], [-5.881, -8.317, 3.921], [-3.921, -6.931, 3.921], [-7.841, -6.931, 3.921], [-7.841, -1.386, 3.921], [-3.921, -1.386, 3.921], [-0.019, 0.023, 5.849], [-3.938, -0.034, 5.925], [-7.82, -5.555, 5.935], [-3.935, -5.532, 5.837], [-1.959, -4.157, 5.889], [-5.877, -4.138, 5.896], [-9.794, -9.712, 5.863], [-5.923, -9.719, 5.908], [-3.992, -7.027, 7.682], [-7.849, -1.382, 7.774], [-9.79, -8.278, 7.774], [-2.002, -2.747, 7.841], [-5.9, -2.759, 7.874], [-7.804, -6.932, 7.955], [-3.944, -1.328, 7.989], [-5.888, -8.43, 7.957], [-4.148, -5.59, 9.524], [-2.116, -4.32, 9.64], [-9.738, -9.627, 9.723], [-7.719, -0.046, 9.742], [-5.992, -4.05, 9.921], [-7.921, -5.536, 9.96], [-7.777, -10.983, 10.031], [-5.681, -9.704, 10.116], [-7.373, -1.863, 11.236], [-4.114, -6.981, 11.447], [-2.943, -3.319, 11.605], [-9.832, -8.201, 11.664], [-5.224, -2.766, 11.966], [-8.132, -6.458, 12.285], [-4.335, -0.321, 12.43], [-4.775, -9.238, 12.706], [-1.21, -2.345, 12.804], [-4.387, -4.838, 12.874], [-5.782, -6.84, 13.424], [-9.987, -9.628, 13.524], [-1.872, -4.69, 13.534], [-1.939, -0.138, 13.602], [-6.986, -4.342, 13.981], [-6.932, -0.853, 13.784], [-3.015, -7.029, 14.091], [-7.423, -8.995, 13.963], [-3.55, -2.408, 14.204], [-4.58, -9.044, 15.137], [-8.331, -6.726, 15.198], [-8.576, -2.46, 15.229], [-4.438, -4.724, 15.298], [-4.52, -0.259, 15.366], [-5.81, -6.874, 16.121], [-1.88, -4.706, 16.225], [-9.937, -9.268, 16.21], [-1.754, -0.185, 16.17], [-5.891, -2.318, 16.321], [-7.08, -0.219, 17.619], [-7.182, -9.06, 16.653], [-3.195, -6.956, 16.999], [-7.086, -4.566, 16.878], [-3.26, -2.447, 17.16], [-4.605, -4.781, 18.155], [-8.518, -2.489, 18.139], [-4.321, -0.078, 18.123], [-4.74, -9.112, 18.226], [-8.35, -7.111, 18.09], [-5.8, -2.559, 19.001], [-1.8, -0.322, 19.311], [-9.828, -9.072, 19.195], [-5.948, -7.12, 19.506], [-2.046, -4.732, 19.013], [-3.281, -6.93, 20.044], [-7.208, -4.805, 19.981], [-3.415, -2.336, 20.23], [-6.922, -0.29, 20.242], [-7.174, -9.433, 20.389], [-4.683, -4.678, 21.111], [-8.418, -2.574, 20.742], [-4.408, -0.371, 21.856], [-4.458, -9.288, 21.222], [-8.586, -6.921, 21.02]]}}], "notes_on_the_results": {"notes": ["in 1 of its 4 cells the two crystals have mixed, so the interface isn't abrupt: the barrier there is that of the mixed layer found, and not of the contact's own crystal and face, and the interface energy includes the heat of that reaction, as far as this thin cell and short search let it go", "the search could add or remove atoms at the chemical potentials given, as if from a reservoir, and the interface energy includes what that gained; had the two crystals been their only source, with pure elements left over, the same cells would give 0.64 J/m², or less if those elements reacted in turn"]}, "run_times": ["structure search with the learned potential PET-MAD, 4 runs (88 to 167 atoms): 401 to 684 s each on 16 vCPUs (AMD EPYC).", "r²SCAN relaxation in our DFT code, 4 runs (88 to 167 atoms): 145 to 596 s each on 16 vCPUs (AMD EPYC, Intel Xeon).", "r²SCAN single point in our DFT code (132 atoms): 1,362 s on 16 vCPUs (AMD EPYC).", "r²SCAN single point in our DFT code, 3 runs (88 to 167 atoms): 168 to 408 s each on 16 vCPUs (AMD EPYC, Intel Xeon)."]}